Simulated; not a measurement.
{"formula": "KCrBrCl2", "space_group": "P4/mmm", "property": "electric field gradients and quadrupole couplings", "method": {"name": "r²SCAN+U+rVV10 (U = 1 eV on Cr)", "program": "dft", "known_error": "In our tests on 74 crystals, none a known magnet or with a U, 83 quadrupole couplings lay typically 10% from the measured ones, but small ones can be far off, and in four salts with nearly degenerate d orbitals Fe's Mössbauer splittings were mostly 1.6 to 3 times too large."}, "notes": ["The gradients are for atoms at rest. Vzz is the tensor's principal value of largest size. A coupling is the size of eQVzz/h, for the isotope's tabulated quadrupole moment Q (Stone, IAEA, INDC(NDS)-0833, 2021).", "The gradients are those of the magnetic state, whose order, uneven filling of the orbitals or slight distortion can give a site a gradient or an asymmetry that the structure's symmetry forbids. Where it makes a site's atoms differ, the largest is given. An NQR line leaves out the hyperfine field of that order, which would split it.", "The remaining notes are on the crystal's structure and ground state.", "r²SCAN+U+rVV10 can choose the wrong magnetic order, or give one to a crystal that really has none."], "caution": "Some of these results are doubtful; see the notes after them.", "values": {"sites": {"K": {"Vzz_1e21_V_per_m2": 0.46, "asymmetry": 0.0, "isotope": "39K", "quadrupole_coupling_size_MHz": 0.666, "highest_NQR_line_MHz": 0.333}, "Cr": {"Vzz_1e21_V_per_m2": null}, "Br": {"Vzz_1e21_V_per_m2": 23.2, "asymmetry": 0.0, "isotope": "79Br", "quadrupole_coupling_size_MHz": 173, "highest_NQR_line_MHz": 86.6}, "Cl": {"Vzz_1e21_V_per_m2": 12.9, "asymmetry": 0.07, "Vzz_axis": "at right angles to c (towards a neighbouring Cr)", "isotope": "35Cl", "quadrupole_coupling_size_MHz": 25.6, "highest_NQR_line_MHz": 12.8}}}, "structure": {"cell": {"a": 4.894, "c": 5.289}, "sites": [["K", "1a", 0, 0, 0], ["Cr", "1d", 0.5, 0.5, 0.5], ["Br", "1c", 0.5, 0.5, 0], ["Cl", "2e", 0, 0.5, 0.5]], "relaxed_in": "r²SCAN+U+rVV10 (U = 1 eV on Cr)", "starting_structure": "a calculated one from the Alexandria database"}, "ground_state": {"method": "r²SCAN+U+rVV10", "program": "dft", "energy_above_hull_meV_per_atom": 38, "magnetic_order": "ferromagnetic"}, "notes_on_the_results": {"notes": ["In 10²¹ V/m², Vzz comes out as −0.61 (asymmetry 0.00) at Cr. That isn't given as a value, since it changes much with the k-points.", "Among the atoms of Cl, Vzz lies along 2 different directions.", "By Löwdin's projections, Cl's p orbital along the axis of Vzz holds 1.73 electrons, and the two across it 1.94 each on average. These counts move charge from anions to cations, so they compare only between sites with like neighbours, and to about 0.03 electron. In our tests such counts followed large changes of a gradient, but not always those of about 10%.", "At K and Br, a coarser mesh of k-points may change the gradient by up to a quarter, or by 0.04 × 10²¹ V/m² where it is small.", "The remaining notes are on the crystal's structure and ground state.", "The Cr ions lie on a symmetry axis and, by a rough count from the net moment, may have their d level partly filled, and no run started from a Jahn–Teller distortion that alternates from ion to ion. So r²SCAN+U+rVV10 could have missed a gap that needs such a distortion, or an order of the orbitals or charges.", "The electrons with a U may settle in several states, and this is the lowest that a search found in this cell.", "The crystal comes out as a metal with its U, which suits insulators: a U favours moments, and an order of charges or orbitals that would open a gap can be missed."]}, "run_times": {"this_property": ["r²SCAN+U+rVV10 single point with electric field gradients, 2 runs (5 atoms, spin-polarised): 14 s (3,136 k-points) and 28 s (1,452 k-points) on 16 vCPUs.", "r²SCAN+U+rVV10 single point (5 atoms, 686 k-points, spin-polarised): 46 s on 4 vCPUs (Intel Xeon).", "Together these used 14 vCPU-minutes."]}}